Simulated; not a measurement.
{"formula": "SnB4O7", "space_group": "Pmn2_1", "property": "Bader charges", "method": {"name": "r²SCAN, with Bader's analysis of the density", "program": "our DFT code", "known_error": "In our tests on over 100 crystals, our DFT code's and VASP's mean charges of an element differed by 0.01 e in the median, and by about 0.3 e at most, in perchlorates, where our DFT code's match a calculation with all the electrons."}, "notes": ["A Bader charge is not an oxidation state: in a salt it's usually smaller, and in an alloy it also counts how the atoms share the space.", "Our own script averages the atoms' charges, and gives any maximum of the density on a bond between two like atoms of a non-metal or metalloid to those atoms.", "The values leave out spin–orbit coupling.", "The remaining notes are on the crystal's structure and ground state.", "The measured crystal that matches it was made under high pressure, and may be only metastable at normal pressure.", "The gap in r²SCAN is typically 20 to 30% too narrow, by our tests."], "structure": {"cell": {"a": 10.873, "b": 4.451, "c": 4.237}, "sites": [["Sn", "2a", 0, 0.1712, 0], ["B", "4b", 0.1226, 0.6721, 0.4445], ["B", "4b", 0.2489, 0.8239, 0.9137], ["O", "2a", 0, 0.7679, 0.3354], ["O", "4b", 0.1382, 0.7273, 0.7739], ["O", "4b", 0.143, 0.359, 0.364], ["O", "4b", 0.2189, 0.8713, 0.2679]], "relaxed_in": "r²SCAN", "starting_structure": "a measured one from the Crystallography Open Database"}, "values": {"mean_charges_e": {"Sn": 1.55, "B": 2.44, "O": -1.62}, "mean_basin_volumes_Å3": {"Sn": 18.1, "B": 1.2, "O": 11.4}}, "ground_state": {"method": "r²SCAN", "program": "our DFT code", "energy_above_hull_meV_per_atom": 0, "magnetic_order": "none"}, "run_times": {"this_property": ["Our DFT code, r²SCAN single point with Bader charges (24 atoms, 196 k-points): 42 s on 4 vCPUs (AMD EPYC)."]}}